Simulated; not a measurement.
{"formula": "Ba3MgNb2O9", "space_group": "P-3m1", "property": "the electronic and static permittivities, Born charges and optical vibrations at Γ", "method": {"name": "the dielectric response, starting from the crystal as relaxed in r²SCANh", "program": "our DFT code", "run_in": "r²SCANh", "by_quantity": ["birefringence: r²SCANh, of the electrons alone, at long wavelengths; in size", "refractive index: r²SCANh, of the electrons alone, at long wavelengths"], "in_general": "Perturbation theory gives the electronic permittivity and, except in most magnets, the Born charges. Where it can't take the ground state's functional, another stands in. Harmonic vibrations give the ions' part. Against measurements, r²SCAN's electronic permittivity was typically 5% off (HSE06's 2%), at worst 31% high or 66% low, and the top frequency 3%. Across 120 crystals, r²SCAN's static permittivity was typically 4% off below 20, and 21% above. Our DFT code gives the electrons' response and force constants. A repeat uses VASP. Our own scripts take slopes where runs give only forces or Berry phases, impose symmetry and sum rules, find the modes, and apply Gonze and Lee's formulas.", "caveats": ["Our DFT code calculated the response to a field and the vibrations at Γ by perturbation theory in r²SCANh, for the relaxed crystal. The force constants come from a coarser k-mesh than usual, and are corrected by the change that r²SCAN shows between the two. The field's k-mesh was a little too coarse. So the response is corrected by two thirds of the change that r²SCAN shows from that mesh to a converged one, since HSE06's electronic permittivity changed by about that share in our tests.", "Those differ slightly, which adds to the error of any difference between the runs, and can by itself fail a check."]}, "values": {"electronic_permittivity": 4.29, "static_permittivity": 37.4, "refractive_index": 2.072, "birefringence": 0.03, "lowest_optical_vibration_at_Γ_in_cm⁻¹": 101, "highest_vibration_at_Γ_without_the_longitudinal_shift_in_cm⁻¹": 802, "highest_vibration_at_Γ_with_the_longitudinal_shift_in_cm⁻¹": 805}, "structure": {"cell": {"a": 5.772, "c": 7.084}, "sites": [["Ba", "1a", 0, 0, 0], ["Ba", "2d", "1/3", "2/3", 0.3332], ["Mg", "1b", 0, 0, 0.5], ["Nb", "2d", "1/3", "2/3", 0.8212], ["O", "3e", 0.5, 0, 0], ["O", "6i", 0.1721, 0.8279, 0.6748]], "relaxed_in": "r²SCANh", "starting_structure": "a measured one from the Crystallography Open Database"}, "notes_on_the_results": {"notes": ["Our DFT code calculated the response to a field and the vibrations at Γ by perturbation theory in r²SCANh, for the relaxed crystal. The force constants come from a coarser k-mesh than usual, and are corrected by the change that r²SCAN shows between the two. The field's k-mesh was a little too coarse. So the response is corrected by two thirds of the change that r²SCAN shows from that mesh to a converged one, since HSE06's electronic permittivity changed by about that share in our tests. Uncorrected, its mean is 4.27.", "Electronic permittivity ε∞, with the ions held: 4.33 in the plane of a and b and 4.21 along c, with a mean of 4.29. Well below the gap and above the vibrations, the mean gives a refractive index of 2.072, and the birefringence is 0.030, with the lower index for a field along c.", "Born charges in e, as means over directions: Ba1 +2.71 (principal values +2.05, +3.04 and +3.04), Ba2 +2.76 (principal values +2.61, +2.61 and +3.07), Mg +2.84, Nb +6.53, O1 −2.93 (principal values −5.10, −1.88 and −1.82), O2 −2.56 (principal values −3.67, −2.01 and −2.00).", "Static permittivity, with the ions free and the cell held: 43.2 in the plane of a and b and 25.9 along c, with a mean of 37.4. Of the 33.1 that the ions add to the mean, 10.9 comes from the vibration at 142 cm⁻¹ (kinetic energy 44% O, 42% Ba and 13% Nb), 10.7 from that at 201 cm⁻¹ (58% O and 38% Nb) and 3.42 from that at 277 cm⁻¹ (44% Mg, 38% O and 17% Nb). The lowest vibration that adds 0.1 or more is at 101 cm⁻¹ (95% Ba), and adds 0.63. The polar vibrations' mean frequency, weighted by what each adds and taken over inverse squares, is 170 cm⁻¹.", "Optical vibrations at Γ, without the longitudinal shift, run from 101 to 802 cm⁻¹, and number 42. The lowest one's kinetic energy is 95% Ba, and the highest one's 99% O. With the field that a long polar wave brings, the highest frequency in any direction is 805 cm⁻¹."]}, "run_times": {"this_calculation": ["Our DFT code, r²SCANh DFPT Γ-point phonons with their ground state (15 atoms, 18 k-points): 7.3 min on 16 vCPUs (Intel Xeon).", "Our DFT code, r²SCAN DFPT Γ-point phonons with their ground state (15 atoms, 18 k-points): 29 s on 4 vCPUs (Intel Xeon).", "Our DFT code, r²SCAN DFPT Γ-point phonons with their ground state (15 atoms, 4×4×4 k-mesh): 27 s on 16 vCPUs (AMD EPYC).", "Our DFT code, r²SCANh single point (15 atoms, 18 k-points): 10 s on 16 vCPUs (AMD EPYC).", "Our DFT code, r²SCANh DFPT permittivity and Born charges with their ground state (15 atoms, 18 k-points): 99 s on 16 vCPUs (AMD EPYC).", "Our DFT code, r²SCAN DFPT permittivity and Born charges with their ground state (15 atoms, 18 k-points): 39 s on 4 vCPUs (Intel Xeon).", "Our DFT code, r²SCAN DFPT permittivity and Born charges with their ground state (15 atoms, 4×4×4 k-mesh, 4×4×4 k-mesh for the density and further k-points of its own for the field's response): 10 s on 16 vCPUs (AMD EPYC).", "Together these used 2.7 vCPU-hours."]}}